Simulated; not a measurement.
{"formula": "Mg6NiCrO8", "space_group": "P4/mmm", "property": "refractive index and optical absorption", "method": {"name": "r²SCAN+U by independent particles, moved to HSE06's gap, without excitons, local fields, phonons or spin–orbit coupling", "program": "dft", "known_error": "We have no test on magnets, and in our tests on 54 other crystals with direct gaps over 1.2 eV, it missed the refractive index measured below the gap by 3% on average."}, "notes": ["The onsets share the error of HSE06's gap. In our tests on 44 magnetic insulators of 3d metals, HSE06 missed the measured gap, mostly an edge of absorption, by 0.7 eV on average, and was usually too wide.", "The remaining notes are on the crystal's structure and ground state.", "In our tests on oxides, the gap in r²SCAN with a U missed measured ones by 0.5 eV on average, and was about as often too wide as too narrow.", "r²SCAN+U can choose the wrong magnetic order, or give one to a crystal that really has none."], "caution": "Some of these results are doubtful; see the notes after them.", "values": {"refractive_index_at_long_wavelengths": 1.89, "electronic_permittivity": 3.56, "refractive_index_at_589_nm": 1.98, "refractive_index_at_589_nm_by_polarisation": {"across c": 1.83, "along c": 2.24}, "birefringence_at_long_wavelengths": 0.243, "birefringence_at_589_nm": 0.407, "abbe_number": 8.5, "onset_of_direct_absorption_at_1_per_μm_eV": 2.95, "onset_above_band_gap_eV": 0.34, "onset_of_direct_absorption_at_10_per_μm_eV": 3.12, "direct_absorption_at_589_nm_per_μm": 0, "efficiency_of_an_ideal_solar_cell_0.5_μm_thick_by_direct_absorption_percent": 4.8}, "structure": {"cell": {"a": 4.179, "c": 8.654}, "sites": [["Mg", "1a", 0, 0, 0], ["Mg", "1b", 0, 0, 0.5], ["Mg", "4i", 0, 0.5, 0.2429], ["Ni", "1c", 0.5, 0.5, 0], ["Cr", "1d", 0.5, 0.5, 0.5], ["O", "2e", 0, 0.5, 0.5], ["O", "2f", 0, 0.5, 0], ["O", "2g", 0, 0, 0.2507], ["O", "2h", 0.5, 0.5, 0.2396]], "relaxed_in": "r²SCAN+U (U = 2.4 eV on Ni and 1 eV on Cr)", "starting_structure": "a calculated one from the Alexandria database"}, "ground_state": {"method": "r²SCAN+U", "program": "dft", "energy_above_hull_meV_per_atom": 111, "magnetic_order": "antiferromagnetic"}, "notes_on_the_results": {"notes": ["Every transition is moved up by 1.56 eV, which makes the least direct gap 2.78 eV, as in HSE06. The band gap in HSE06 is 2.61 eV, and without phonons nothing is absorbed between the two. The calculated cell, of 32 atoms, is nearly 16 copies of a smaller one, whose bands it folds together, so the least direct gap here may be an indirect gap of that smaller cell.", "The transition across r²SCAN+U's least direct gap is forbidden or nearly so: its Kane energy 2|p|²/m is under 0.01 eV. No transition at that point up to 3.0 eV higher has a mean Kane energy of 1 eV.", "Some polarisation reaches 1 per μm at 2.90 eV, and at 3.04 eV all of them do, a spread of 0.14 eV. By axis, it is first reached at 2.90 eV across c and 3.04 eV along c.", "Up to 10 eV, the mean ε₂, smoothed by 0.1 eV, has peaks of 4.7 at 3.3 eV, 1.8 at 6.3 eV and 2.5 at 9.3 eV.", "Sunlight (AM1.5G) offers 4.9 mA/cm² above the band gap of 2.61 eV, of which a film 500 nm thick on a mirror, with no reflection at its front, absorbs 2.3 by direct transitions. With only the radiative loss of a perfect absorber with that gap, a film's efficiency would be 4.8%. That is as uncertain as the absorption near the edge.", "The shift exceeds the gap that it corrects, so the strength of the absorption near the edge is uncertain. Where that absorption is strong, the index is uncertain too, even at long wavelengths. In a magnet one shift for all transitions is crude, and those within an ion's own shell, which colour many such crystals, are missing.", "The remaining notes are on the crystal's structure and ground state.", "The lowest calculated mixture of competing phases rests on the fitted energy of Ni, with which that metal's compounds are usually off by 0.1 eV for each of its atoms, and seldom by over 0.3. Alloys and other metal-rich compounds of Ni are left out in r²SCAN+U, and one of them might lower the mixture.", "Against the structure on which the magnetic orders were first compared, the lowest one's relaxation strains the crystal by up to 3.4% and shifts atoms by up to 0.14 Å."]}, "run_times": {"this_property": ["HSE06 single point with band energies (32 atoms, 32 k-points, bands at 2 k-points, spin-polarised): 47 s on 16 vCPUs (AMD EPYC).", "r²SCAN+U single point with independent-particle optics (32 atoms, 150 k-points, 75-point k-mesh for the optics, 236 bands, k·p interpolation between the k-points, spin-polarised): 60 s on 16 vCPUs (AMD EPYC).", "r²SCAN+U single point with independent-particle optics (32 atoms, 150 k-points, 1 k-point for the optics, 59 empty bands, spin-polarised): 50 s on 16 vCPUs (AMD EPYC).", "Together these used 42 vCPU-minutes."]}}